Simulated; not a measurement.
{"formula": "Ca(BH4)2", "space_group": "P4_2/m", "property": "effective masses", "method": {"name": "r²SCAN without spin–orbit coupling or phonons, as the bare bands' conductivity masses, averaged over each edge's carriers at 300 K", "program": "The DFT code and BoltzTraP2 26.3.1", "known_error": "In our tests against HSE06 with spin–orbit coupling, r²SCAN's mean masses were 8% off for the electrons of 12 semiconductors and 13% off for the holes of nine, which were mostly too light."}, "notes": ["A carrier's mass is the harmonic mean over directions.", "The distance to the next band is the least at one k-point, among the states within 0.1 eV of the edge.", "The remaining notes are on the crystal's structure and ground state.", "The gap in r²SCAN is typically 20 to 30% too narrow, by our tests."], "caution": "Some of these results are doubtful; see the notes after them.", "values": {"electron_mass_mₑ": 1.1, "electron_masses_by_direction_mₑ": {"in the ab plane": 1.0, "along c": 1.2}, "electron_density_of_states_mass_mₑ": 2.5, "effective_density_of_conduction_states_at_300_K_per_cm3": 1e+20, "conduction_bottom_at": "R", "distance_to_the_next_conduction_band_eV": 0.04, "hole_mass_mₑ": 1.2, "hole_masses_by_direction_mₑ": {"in the ab plane": 1.1, "along c": 1.5}, "hole_density_of_states_mass_mₑ": 1.1, "effective_density_of_valence_states_at_300_K_per_cm3": 3.1e+19, "valence_top_at": "M", "distance_to_the_next_valence_band_eV": 0.43}, "structure": {"cell": {"a": 6.685, "c": 4.373}, "sites": [["Ca", "2c", 0, 0.5, 0], ["B", "4j", 0.2792, 0.1844, 0], ["H", "4j", 0.0981, 0.1734, 0], ["H", "4j", 0.3336, 0.0111, 0], ["H", "8k", 0.2733, 0.6599, 0.2742]], "relaxed_in": "r²SCAN", "starting_structure": "a calculated one from the Materials Project"}, "ground_state": {"method": "r²SCAN", "program": "dft", "energy_above_hull_meV_per_atom": 9, "magnetic_order": "none"}, "notes_on_the_results": {"notes": ["HSE06 puts the conduction bottom at Γ, so the electrons' masses may differ from these.", "The remaining notes are on the crystal's structure and ground state.", "The crystal's relaxation began in space group P-4 with 22 atoms in the primitive cell, and ended within 0.03 Å of the higher symmetry of space group P4_2/m.", "The crystal lies 9 meV per atom above another structure of this formula, one from the Materials Project in space group Fddd."]}, "run_times": {"this_property": ["r²SCAN single point with band energies, 2 runs (22 atoms, 48 k-points): 13 s (bands at 40 k-points) and 16 s (bands at 44 k-points) on 4 vCPUs.", "r²SCAN single point with band energies, 4 runs (22 atoms, 48 k-points): from 6 s (bands at 276 k-points) to 9 s (bands at 320 k-points) on 16 vCPUs (AMD EPYC), summing to 32 s.", "BoltzTraP2, band interpolation and Boltzmann transport (22 atoms, 6 bands, 585 irreducible k-points): 26 s on 4 vCPUs (AMD EPYC).", "Together these used 12 vCPU-minutes."]}}